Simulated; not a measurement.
{"formula": "K4Nb2S11", "space_group": "Pca2_1", "property": "relaxed structure and ground state", "method": {"name": "LAK", "program": "VASP 6.6.1", "in_general": "The crystal is relaxed with density functional theory in VASP, a plane-wave PAW code, using LAK, a meta-GGA functional, with spin. DFT starts from a learned potential's guess (PET-MAD or PET-OMat) where that lies near the starting structure, and from the starting structure too where the guess goes far. A few collinear magnetic orders are tried wherever a moment survives, and the relaxation keeps the starting symmetry unless such an order lowers it. All this is at 0 K, for perfectly ordered crystals, without zero-point energy, spin–orbit coupling, a Hubbard U or long-range dispersion forces. VASP gives the energies, forces and stresses, and our own optimiser moves the atoms and the cell, with the stress corrected for the finite cutoff."}, "values": {"volume_Å3_per_atom": 26.37, "density_g_per_cm3": 2.57, "formation_energy_eV_per_atom": -1.105, "band_gap_eV": 1.75, "least_direct_gap_eV": 1.75, "magnetic_order": "none"}, "structure": {"cell": {"a": 13.281, "b": 7.44, "c": 18.147}, "sites": [["K", "4a", 0.0365, 0.2168, 0], ["K", "4a", 0.0903, 0.1874, 0.2939], ["K", "4a", 0.2132, 0.7968, 0.1479], ["K", "4a", 0.2256, 0.6551, 0.8954], ["Nb", "4a", 0.0595, 0.2604, 0.7439], ["Nb", "4a", 0.1208, 0.2005, 0.554], ["S", "4a", 0.019, 0.4791, 0.643], ["S", "4a", 0.0198, 0.0272, 0.6476], ["S", "4a", 0.0457, 0.76, 0.9968], ["S", "4a", 0.0645, 0.3986, 0.4486], ["S", "4a", 0.0874, 0.7474, 0.3042], ["S", "4a", 0.0993, 0.5839, 0.7303], ["S", "4a", 0.1589, 0.0129, 0.7999], ["S", "4a", 0.178, 0.2566, 0.8523], ["S", "4a", 0.1882, 0.9673, 0.4936], ["S", "4a", 0.2351, 0.4082, 0.0709], ["S", "4a", 0.2457, 0.2318, 0.6576]], "relaxed_in": "LAK", "starting_structure": "a measured one from the Crystallography Open Database", "before_relaxation": {"space_group": "Pca2_1", "cell": {"a": 13.107, "b": 7.471, "c": 17.966}, "sites": [["K", "4a", 0.0452, 0.2098, 0], ["K", "4a", 0.0868, 0.179, 0.2975], ["K", "4a", 0.2196, 0.805, 0.1467], ["K", "4a", 0.2297, 0.6535, 0.8939], ["Nb", "4a", 0.0589, 0.259, 0.7413], ["Nb", "4a", 0.1165, 0.2082, 0.5527], ["S", "4a", 0.0139, 0.4718, 0.6401], ["S", "4a", 0.019, 0.0261, 0.6455], ["S", "4a", 0.0513, 0.7569, 0.9962], ["S", "4a", 0.0571, 0.4064, 0.4484], ["S", "4a", 0.084, 0.744, 0.3036], ["S", "4a", 0.0963, 0.5806, 0.7279], ["S", "4a", 0.1587, 0.0143, 0.7973], ["S", "4a", 0.179, 0.2597, 0.8488], ["S", "4a", 0.1853, 0.9848, 0.4884], ["S", "4a", 0.2408, 0.4174, 0.0695], ["S", "4a", 0.2427, 0.2385, 0.656]]}}, "measured": ["Measured at 293 K: a = 13.107 Å, b = 7.471 Å and c = 17.966 Å (European Journal of Solid State and Inorganic Chemistry 33, 527, 1996; COD 4030817). The relaxed volume is 1.9% larger. In the measured cell, the relaxed fractional coordinates put every atom within 0.16 Å of its measured place."], "notes_on_the_results": {"notes": ["Relaxed K₄Nb₂S₁₁: space group Pca2_1, 68 atoms in the primitive cell, 26.37 Å³ per atom, 2.57 g/cm³", "Neighbours: K1 has 8 S at 3.26 to 3.92 Å and 1 Nb at 3.87 Å [3 more S at 4.04 to 4.10 Å]. K2 has 8 S at 3.23 to 3.63 Å [1 more S at 3.97 Å]. K3 has 10 S at 3.22 to 3.94 Å [2 more S at 4.24 to 4.27 Å]. K4 has 8 S at 3.06 to 3.68 Å [1 more S at 3.99 Å]. Nb1 and Nb2 have 7 S (6 at 2.24 to 2.53 and 1 at 2.94 to 2.95 Å) [distorted NbS₇ pentagonal bipyramid]. S1 and S11 have 1 S at 2.06 Å, 2 Nb (1 at 2.51 to 2.52 and 1 at 2.94 to 2.95 Å) and 2 K at 3.29 to 3.71 Å. S2 has 2 Nb at 2.52 Å (90° apart) and 4 K (3 at 3.32 to 3.43 and 1 at 3.94 Å). S3, S4, S6 and S8 have 1 S at 2.06 to 2.07 Å, 1 Nb at 2.46 to 2.53 Å (S–S–Nb 64 to 67°) and 3 K at 3.12 to 3.54 Å. S5 has 1 Nb at 2.24 Å and 4 K (3 at 3.06 to 3.31 and 1 at 3.92 Å). S7 has 1 S at 2.06 Å, 1 Nb at 2.48 Å (S–S–Nb 67°) and 4 K at 3.30 to 3.63 Å. S9 has 1 Nb at 2.24 Å and 3 K (1 at 3.14, 1 at 3.29 and 1 at 3.34 Å). S10 has 1 S at 2.06 Å, 1 Nb at 2.48 Å (S–S–Nb 67°) and 3 K (1 at 3.22, 1 at 3.26 and 1 at 3.68 Å). The shortest Nb–Nb distance is 3.57 Å.", "Formation energy: −1.105 eV per atom, from bcc K (space group Im-3m), bcc Nb (space group Im-3m) and orthorhombic S₈ (space group Fddd).", "Magnetism: no moments survive from a start with parallel spins.", "Band gap (LAK): 1.75 eV, direct, at a point near k = (0.22, 0.5, 0). The valence bands are as high at the zone-boundary point k = (0, 0.5, 0), to within 0.01 eV. Here k is in the reciprocal axes of the conventional cell."]}, "run_times": {"this_calculation": ["The learned potential PET-MAD, first guess at the structure, which DFT may not use (68 atoms): 13 s on 4 vCPUs (Intel Xeon).", "VASP, LAK single point, 2 runs (68 atoms): 26 min (4 k-points, spin-polarised, light settings) and 35 min (16 k-points) on 16 vCPUs (Intel Xeon).", "The learned potential PET-OMat, finite-difference Hessian to precondition DFT's relaxation (68 atoms): 17 s on 4 vCPUs (Intel Xeon).", "VASP, LAK relaxation (68 atoms, 4 k-points, 5 steps): 62 min on 16 vCPUs (Intel Xeon).", "VASP, LAK single point with band energies (68 atoms, 6 k-points, bands at 58 k-points): 3.2 h on 16 vCPUs (AMD EPYC).", "Together these used 84 vCPU-hours."]}}